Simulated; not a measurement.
{"formula": "Sc2Ti4In3C3", "space_group": "C2/c", "property": "plasma frequency and Fermi velocity", "method": {"name": "r²SCAN", "program": "The DFT code and BoltzTraP2 26.3.1", "known_error": "In our tests on 28 metals, its plasma frequencies missed the measured ones by 13% in the median and were mostly too high, most of all in the magnets Fe and FeSn, at 1.7 and 2.6 times the measured."}, "notes": ["BoltzTraP2 interpolated the bands from 1138 irreducible k-points. The sums over the Fermi surface are at 300 K, without spin–orbit coupling. The plasma frequency is Drude's, unscreened. All electrons are taken to have one mean free path λ, which isn't calculated. Correlations that make electrons heavier are left out."], "structure": {"cell": {"a": 9.622, "b": 5.558, "c": 14.732, "beta": 102.72}, "sites": [["Sc", "8f", 0.0499, 0.0805, 0.9097], ["Ti", "8f", 0.1086, 0.4104, 0.075], ["Ti", "8f", 0.2277, 0.42, 0.425], ["In", "4e", 0, 0.5326, 0.25], ["In", "8f", 0.1923, 0.1084, 0.2513], ["C", "4c", 0.25, 0.25, 0], ["C", "8f", 0.0871, 0.2611, 0.5]], "relaxed_in": "r²SCAN", "starting_structure": "a calculated one from the Open Quantum Materials Database"}, "values": {"plasma_frequency_eV": 3.12, "rms_fermi_velocity_1e5_m_per_s": 3.71, "resistivity_times_mean_free_path_1e-16_ohm_m2": 19.9, "lowest_plasma_frequency_eV": 1.25, "highest_plasma_frequency_eV": 3.76, "resistivity_times_mean_free_path_along_best_axis_1e-16_ohm_m2": 13.9, "resistivity_times_mean_free_path_along_worst_axis_1e-16_ohm_m2": 94.9}, "ground_state": {"method": "r²SCAN", "program": "dft", "energy_above_hull_meV_per_atom": 56, "magnetic_order": "none"}, "notes_on_the_results": {"notes": ["The plasma frequency is 3.76 eV along a, 3.67 along b and 1.25 normal to the ab plane, with a root mean square of 3.12. On their own k-mesh, these sums have 0.43 states per eV and atom at the Fermi level.", "The resistivity times λ is 13.9 × 10⁻¹⁶ Ω m² along a, 14.7 along b and 94.9 normal to the ab plane, with a harmonic mean of 19.9."]}, "run_times": {"this_property": ["r²SCAN single point with band energies, 8 runs (24 atoms, 120 k-points): from 17 s (bands at 61 k-points) to 4.3 min (bands at 569 k-points) on 16 vCPUs (Intel Xeon), summing to 15 min.", "BoltzTraP2, band interpolation and Boltzmann transport, 4 runs (24 atoms, 9 bands): from 3 s (61 irreducible k-points) to 6 s (1,138 irreducible k-points) on 4 vCPUs (AMD EPYC), summing to 16 s.", "Together these used 4.1 vCPU-hours."]}}